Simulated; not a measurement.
{"formula": "MgMo3S4", "space_group": "P-1", "property": "point defect", "of": {"defect": "Br on S's site", "site": ["S", "2i", 0.2101, 0.673, 0.2027]}, "method": {"name": "r²SCAN supercell at one k-point, searched from several starting structures in PBEsol, corrected for its size, and set against HSE06's band edges", "program": "VASP 6.6.1, with our DFT code for the band edges and the permittivity, and pydefect 0.10.1 for the correction"}, "notes": ["Br₂ is taken as no richer than at 1000 K and 1 bar, and all else is at 0 K.", "Only the nearest neighbours are listed, so longer bonds may be left out.", "The remaining notes are on the crystal's structure and ground state.", "The gap in r²SCAN is typically 20 to 30% too narrow, by our tests."], "caution": "Some of these results are doubtful; see the notes after them.", "structure": {"cell": {"a": 6.691, "b": 6.627, "c": 6.571, "alpha": 98.09, "beta": 90.94, "gamma": 100.07}, "sites": [["Mg", "2i", 0.1026, 0.291, -0.0169], ["Mo", "2i", 0.2359, 0.0313, 0.4164], ["Mo", "2i", 0.3962, 0.7282, 0.5411], ["Mo", "2i", 0.4562, 0.0957, 0.7694], ["S", "2i", 0.1128, 0.8767, 0.7312], ["S", "2i", 0.2101, 0.673, 0.2027], ["S", "2i", 0.2894, 0.3616, 0.636], ["S", "2i", 0.402, 0.2061, 0.1441]], "relaxed_in": "r²SCAN", "starting_structure": "a calculated one from the Materials Project"}, "values": {"host_band_gap_eV": 1.89, "stable_charges": [1, 0], "transition_levels": [{"charges": "+1/0", "above_valence_band_eV": 1.86, "below_conduction_band_eV": 0.03, "kind": "shallow donor"}], "formation_energy_with_fermi_level_at_valence_band_top_eV": {"+1": 0.56, "0": 2.42, "-1": 4.35}, "formation_energy_with_fermi_level_in_mid_gap_eV": 1.51, "growth_for_these_energies": {"favours_the_defect": "most", "chemical_potentials_from_elements_at_0_K_eV": {"Br": -1.57, "S": -1.47}, "in_equilibrium_with": ["elemental Mo", "solid MgBr₂ from the Materials Project", "solid MoS₂ from the Materials Project"]}}, "ground_state": {"method": "r²SCAN", "program": "our DFT code", "energy_above_hull_meV_per_atom": 0, "magnetic_order": "none"}, "notes_on_the_results": {"notes": ["Charges from +1 to −1 were calculated, in a supercell of 48 atoms whose images lie 9.5 Å apart. There, at one mean-value k-point, away from Γ, VASP relaxed 13 defect structures with PBEsol, and then, with r²SCAN, the best at each charge that the defect held. A relaxation stops, often at its first step in the second functional, once it is predicted to gain under 4 meV more in the first or 8 meV in the second, and that gain is counted. One that runs out of steps may have up to 50 meV left. The size correction (after Kumagai and Oba) uses a static permittivity of 15 to 26 by axis. Of three sites it is on the one that is lowest at a charge of +1, by 0.14 and 0.52 eV in PBEsol. Its other charges were started only there, and on another site its levels may differ. Of the four sites that S has, only three were calculated.", "Aligned by the mean electrostatic potential, HSE06's valence-band top lies 0.37 eV below r²SCAN's, and its conduction-band bottom 0.19 eV above r²SCAN's, whose gap is 1.33 eV with the supercell's settings. Unless it is said below, a deep level stays put while those edges move, so its depth changes by that edge's shift.", "The level (+1/0) is shallow: no deeper state of its electron was found by a search that began in PBEsol, and a hydrogen-like model with a calculated band mass of 0.76 free-electron masses binds it by roughly 0.03 eV. No negative state was found to be stable in the gap (though −1 misses by only 0.04 eV).", "At a charge of +1, it has 2 Mg at 2.58 to 3.02 Å and 3 Mo at 2.62 to 2.75 Å, where S had 2 Mg at 2.47 to 2.70 Å and 3 Mo at 2.47 to 2.56 Å.", "At a charge of −1 it or the atoms near it can rearrange, but the best such structure that was found misses being stable by 0.04 eV where it comes nearest: it has 2 Mg at 2.48 to 2.54 Å and 2 Mo at 2.87 to 2.93 Å, where S had 2 Mg at 2.47 to 2.70 Å and 3 Mo at 2.47 to 2.56 Å (of which 1 Mo is now 3.33 Å away), and lies 0.7 Å off the site.", "At a charge of −1 the extra electrons spread widely from each of the search's usual starting structures that settled in PBEsol, whose conduction band lies too low. A DX centre isn't ruled out.", "The remaining notes are on the crystal's structure and ground state.", "The crystal's relaxation moved far from the starting structure."], "on_the_method": {"known_error": "Twenty donors' levels were 0.15 eV from measured ones on average, but the seven deeper than 0.1 eV were 0.4 off and the worst 1.4; formation energies were 0.5 eV off for Schottky and Frenkel pairs, nearly all in halides, and a like calculation of neutral oxygen vacancies was 0.8 eV off."}}, "run_times": {"this_property": ["Our DFT code, r²SCAN single point (16 atoms, 36 k-points): 9 s on 4 vCPUs (AMD EPYC).", "Our DFT code, HSE06 single point with band energies (16 atoms, 60 k-points, bands at 10 k-points): 6.1 min on 16 vCPUs (Intel Xeon).", "Our DFT code, r²SCAN single point with band energies (16 atoms, 80 k-points, bands at 4 k-points): 5 s on 16 vCPUs (AMD EPYC).", "Our DFT code, r²SCAN DFPT Γ-point phonons, permittivity and Born charges with their ground state (16 atoms, 90 k-points, further k-points of its own for the field's response): 74 s on 16 vCPUs (AMD EPYC).", "pydefect, finite-size charge corrections, 12 runs: 2 to 4 s each on 4 vCPUs (AMD EPYC), summing to 35 s.", "Its runs, timed or not, include those on the perfect crystal, and any on an element, but not those behind its hull of competing phases."]}}